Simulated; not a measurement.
{"formula": "PdS2", "space_group": "Pbca", "property": "relaxed structure and ground state", "method": {"name": "SCAN", "program": "VASP 6.6.1", "in_general": "The crystal is relaxed with density functional theory in VASP, a plane-wave PAW code, using SCAN, a meta-GGA functional, with spin. DFT starts from a learned potential's guess (PET-MAD or PET-OMat) where that lies near the starting structure, and from the starting structure too where the guess goes far. A few collinear magnetic orders are tried wherever a moment survives, and the relaxation keeps the starting symmetry unless such an order lowers it. All this is at 0 K, for perfectly ordered crystals, without zero-point energy, spin–orbit coupling, a Hubbard U or long-range dispersion forces. VASP gives the energies, forces and stresses, and our own optimiser moves the atoms and the cell, with the stress corrected for the finite cutoff."}, "structure": {"cell": {"a": 5.461, "b": 5.549, "c": 7.892}, "sites": [["Pd", "4a", 0, 0, 0], ["S", "8c", 0.1052, 0.1111, 0.4212]], "relaxed_in": "SCAN", "starting_structure": "a measured one from the Crystallography Open Database", "before_relaxation": {"space_group": "Pbca", "cell": {"a": 5.46, "b": 5.541, "c": 7.531}, "sites": [["Pd", "4a", 0, 0, 0], ["S", "8c", 0.107, 0.112, 0.425]]}}, "values": {"volume_Å3_per_atom": 19.93, "density_g_per_cm3": 4.74, "formation_energy_eV_per_atom": -0.355, "band_gap_eV": 0.47, "least_direct_gap_eV": 1.25, "magnetic_order": "none"}, "measured": ["Measured at an unlisted temperature: a = 5.460 Å, b = 5.541 Å and c = 7.531 Å (Grønvold and Røst, Acta Crystallographica 10, 329, 1957; COD 2310589). The relaxed volume is 5.0% larger. In the measured cell, the relaxed fractional coordinates put every atom within 0.04 Å of its measured place."], "notes_on_the_results": {"notes": ["Relaxed PdS₂: space group Pbca, 12 atoms in the primitive cell, 19.93 Å³ per atom, 4.74 g/cm³", "Neighbours: Pd has 4 S (2 at 2.32 and 2 at 2.33 Å) [PdS₄ square, angles 87 to 93°]. S has 1 S at 2.09 Å and 2 Pd at 2.32 and 2.33 Å. The shortest Pd–Pd distance is 3.89 Å.", "The strongest bonds, judged by their lengths, form layers, and the shortest contact between those is Pd–S at 3.43 Å.", "Formation energy: −0.355 eV per atom, from fcc Pd (space group Fm-3m, ferromagnetic in SCAN, unlike the real metal) and orthorhombic S₈ (space group Fddd).", "Magnetism: no moments survive from a start with parallel spins.", "Band gap (SCAN): 0.47 eV, indirect, from Γ to a point near k = (0.4, 0.46, 0). The least direct gap is 1.25 eV, at a point near k = (0.29, 0, 0). Here k is in the reciprocal axes of the conventional cell."]}, "run_times": {"this_calculation": ["VASP, SCAN single point, 2 runs (12 atoms): 3.3 min (24 k-points, spin-polarised, light settings) and 8.8 min (128 k-points) on 4 vCPUs.", "The learned potential PET-OMat, finite-difference Hessian to precondition DFT's relaxation, 2 runs (12 atoms): 8 to 12 s each on 4 vCPUs.", "VASP, SCAN relaxation, 2 runs (12 atoms): 3.1 min (90 k-points, 3 steps) and 4.4 min (36 k-points, 4 steps) on 16 vCPUs.", "VASP, SCAN single point with band energies (12 atoms, 90 k-points, bands at 149 k-points): 7.7 min on 16 vCPUs (Intel Xeon).", "Together these used 4.9 vCPU-hours."]}}